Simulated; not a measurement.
{"material": "amorphous SiO₂/largely crystalline HfO₂ with an oxide layer of Nb", "family": "dipole layers between amorphous silica and largely crystalline hafnia", "design": {"dopant": "Nb", "codopant": null, "share": 50}, "added_cations_1e14_per_cm2": {"Nb": 7.26}, "method": "Learned potentials made this structure. NEP89 quenched the two films, and PET-MAD relaxed them, and then, with every mass set to 25 u, melted the middle of the stack at 5000 K, held it at 3200 K for 4.5 ps, cooled it to 1400 K in 9 ps and then to 100 K, and relaxed it. r²SCAN at 500 eV (PAW, Γ point, dipole correction) then relaxed it for up to 12 steps, towards 0.12 eV/Å. Atoms tagged 0 stayed where the potentials put them, and those tagged 2 moved as one body. The undoped stacks' and crystalline oxides' values were calculated beforehand in the DFT code, with the same PAW files. A threshold shift is the vacuum step of a blank, which is the same stack with a layer of HfO₂, less this stack's.", "check_against_measurements": "This method missed its check: for six elements, differences between mean shifts were 0.32 V off, where 0.25 was allowed and predicting no change gives 0.44. That supports a large change's direction, and not its size. The other quantities are unchecked. No measured shift was compared for Nb.", "limits": "There is no silicon channel, gate metal or fixed charge, and the layer was put at the interface by hand. The potentials have no explicit long-range electrostatics. PET-MAD's energies favour large dipoles more than r²SCAN's do, so it probably exaggerates differences between layers. The slab's free faces can set its gap. The melt's height is fixed by an assumed volume for each oxide, which the added thickness mostly repeats.", "note": "This is one small glass. Its step scatters from glass to glass by 0.6 to 1.2 V, depending on the layer, so only the mean of many is a prediction. A state's shares are as the DFT code divides it among the atoms, and another division would give other shares.", "zero_of_the_shifts": "The blank only adds HfO₂ to HfO₂, which should shift nothing, yet its vacuum step lies 0.26 ± 0.05 V from that of the stack with no layer, for an unknown cause. So the zero of these shifts is unsure by about that much, and those from the blank were mostly more negative than the measured ones. This layer's mean shift is negative from the blank and positive from the stack with no layer, so the calculation doesn't show which way it moves a threshold.", "threshold_shift_of_all_cells_V": {"mean": -0.194, "standard_error": 0.054, "cells": 128, "mean_from_the_stack_with_no_layer": 0.071}, "r2SCAN": {"vacuum_step_hafnia_less_silica_eV": -1.708, "slab_gap_eV": 3.332, "highest_filled_state_shares": {"O": 0.95, "Si": 0.0, "Hf": 0.04, "Nb": 0.0}, "lowest_empty_state_shares": {"O": 0.32, "Si": 0.0, "Hf": 0.06, "Nb": 0.62}, "threshold_shift_V": 0.418, "largest_force_left_eV_per_angstrom": 0.1, "dopants": {"Nb": {"effective_coordination_number": 4.58, "oxygen_bond_angstrom": 1.916, "share_of_its_oxygens_on_Si": 0.25, "share_of_its_oxygens_on_Hf": 0.53}}, "Si_O_Si_bridges": 44, "oxygens_on_one_Si": 8, "O_O_bonds": 0}, "structure_from_the_learned_potentials": {"cell_angstrom": [10.5, 10.5, 30.0], "elements": "O O O Si O Si Si Si Si O O O Si O O Si O O Si O Si O O Si O Si O Si O Si O O O O O Si O O Si O Si O O O O O O Si O O O O O O O Si O Si Si Si Si O Si O O O O O Si O O O O Hf O Hf Hf O O O O O O O O O Hf Hf O O O Hf O Hf O O O O Hf O Hf O O O Hf O Hf Hf O O O O Hf Hf Hf O Hf Hf O Hf O O O Hf Hf Hf O O O Hf O Hf O O O O O O O O Hf O O O O Nb O O O O O O O O O O O Nb O Nb Nb O O Nb O O Nb O O O Nb Nb", "tags": "1010011110010111110000110000100011111101010100100001000111101011010101002212212212222111212111222221221121112122122111121111221212211121211112221111111111111111111111111111", "positions_angstrom": [[2.519, 4.942, 10.433], [8.64, 5.703, 7.653], [2.065, 9.739, 9.297], [5.654, 4.928, 6.843], [6.681, 10.021, 8.953], [6.194, 1.051, 9.207], [1.507, 3.962, 13.506], [2.361, 6.095, 11.566], [1.38, 4.669, 9.32], [6.353, 4.644, 8.29], [8.553, 8.902, 7.535], [0.405, 3.665, 14.676], [1.719, 0.686, 8.634], [8.463, 0.688, 12.112], [9.6, 6.01, 11.455], [9.572, 10.174, 11.46], [4.872, 1.094, 10.123], [0.57, 0.256, 11.816], [2.967, 1.622, 6.065], [2.766, 3.223, 5.754], [8.082, 9.222, 9.032], [2.188, 3.916, 8.123], [8.034, 7.817, 9.894], [1.694, 1.447, 11.566], [8.873, 7.211, 5.506], [7.969, 4.474, 8.5], [9.904, 9.843, 5.494], [2.728, 4.519, 6.708], [7.143, 8.608, 16.926], [0.227, 0.651, 6.035], [0.451, 7.987, 6.875], [4.494, 1.259, 5.572], [8.68, 3.277, 11.959], [9.223, 10.098, 9.854], [8.063, 4.643, 10.043], [2.72, 8.28, 9.574], [1.618, 1.666, 9.941], [7.83, 6.233, 14.693], [8.563, 2.838, 6.112], [3.25, 1.224, 12.074], [8.208, 5.837, 6.082], [7.361, 1.879, 10.005], [2.876, 1.287, 7.659], [6.104, 2.03, 12.256], [8.455, 3.114, 7.726], [5.592, 3.574, 5.978], [1.409, 5.4, 12.717], [9.53, 8.482, 6.322], [0.432, 0.506, 7.651], [6.58, 5.996, 6.035], [1.726, 0.815, 5.373], [4.141, 8.444, 10.36], [4.114, 5.325, 6.969], [0.811, 6.047, 8.662], [7.326, 1.817, 5.697], [8.597, 7.314, 11.351], [1.298, 2.775, 12.414], [4.845, 1.045, 11.739], [6.651, 6.525, 13.589], [1.43, 6.865, 7.41], [7.645, 2.011, 11.622], [1.761, 5.754, 6.259], [9.332, 4.461, 10.998], [0.095, 3.984, 10.081], [8.563, 4.352, 5.426], [3.785, 6.488, 12.211], [5.712, 1.647, 7.81], [1.845, 7.433, 10.724], [5.797, 2.002, 6.24], [9.328, 8.635, 12.009], [2.737, 7.598, 8.04], [9.898, 2.016, 5.731], [8.171, 3.074, 22.814], [9.645, 10.073, 24.198], [3.043, 8.81, 13.429], [9.647, 3.073, 24.198], [1.808, 8.322, 23.095], [6.737, 8.312, 21.091], [0.441, 4.821, 24.566], [2.921, 6.572, 22.811], [4.242, 1.154, 20.422], [5.642, 6.574, 22.617], [8.5, 1.324, 24.627], [3.249, 4.823, 24.625], [8.169, 6.576, 22.815], [10.108, 8.324, 17.163], [5.421, 3.049, 20.481], [2.916, 8.275, 19.353], [0.44, 8.323, 24.569], [4.059, 6.606, 19.02], [5.641, 10.073, 22.618], [5.583, 9.937, 20.54], [2.518, 1.008, 17.507], [0.135, 6.59, 20.505], [0.394, 3.072, 22.61], [5.689, 1.322, 24.574], [2.923, 3.073, 22.81], [8.5, 8.325, 24.627], [4.395, 3.072, 24.201], [3.98, 3.092, 18.927], [7.058, 1.324, 23.102], [3.248, 1.324, 24.624], [4.248, 8.37, 20.86], [9.476, 6.455, 18.772], [7.06, 4.824, 23.101], [6.697, 1.006, 17.255], [5.523, 6.637, 20.526], [0.072, 10.143, 20.509], [0.392, 10.072, 22.612], [6.802, 4.855, 20.935], [0.392, 6.573, 22.612], [8.501, 4.826, 24.626], [8.419, 8.259, 18.561], [7.056, 8.324, 23.104], [1.81, 4.821, 23.095], [0.064, 5.024, 16.874], [2.915, 4.87, 19.254], [0.81, 10.235, 17.24], [5.355, 4.179, 16.298], [4.392, 10.072, 24.202], [1.526, 8.223, 20.949], [9.495, 4.784, 20.651], [1.552, 4.889, 20.9], [8.018, 4.903, 19.201], [1.809, 1.323, 23.095], [9.645, 6.573, 24.198], [6.999, 6.74, 19.117], [5.69, 4.822, 24.571], [1.514, 1.428, 20.909], [4.393, 6.572, 24.201], [5.644, 3.072, 22.617], [7.964, 1.379, 19.048], [4.565, 9.577, 18.662], [9.513, 8.415, 20.388], [3.247, 8.323, 24.623], [7.098, 9.901, 19.131], [0.44, 1.324, 24.566], [6.773, 1.302, 20.868], [1.52, 6.585, 18.942], [9.443, 1.407, 20.578], [0.106, 3.101, 20.461], [2.92, 10.073, 22.811], [8.169, 10.074, 22.814], [5.688, 8.323, 24.576], [1.507, 3.142, 19.006], [2.732, 1.595, 19.214], [7.287, 6.717, 12.115], [1.473, 9.85, 15.37], [5.253, 10.08, 12.254], [2.252, 8.433, 17.339], [9.573, 10.375, 18.55], [2.78, 5.02, 17.107], [0.032, 1.528, 16.538], [5.752, 5.225, 14.048], [2.942, 4.024, 14.288], [4.437, 9.632, 15.908], [7.713, 5.164, 17.171], [9.99, 3.253, 16.32], [1.421, 7.047, 15.399], [3.846, 5.085, 15.596], [4.44, 8.34, 12.322], [3.994, 6.905, 15.503], [1.628, 10.076, 19.22], [7.085, 4.655, 15.584], [9.289, 3.088, 18.45], [6.837, 3.137, 19.066], [2.873, 8.641, 15.365], [5.73, 7.856, 13.633], [8.304, 3.189, 15.439], [4.325, 4.8, 20.719], [5.856, 9.878, 17.221], [0.736, 6.776, 17.057]]}, "structure_after_r2SCAN": {"cell_angstrom": [10.5, 10.5, 30.0], "elements": "O O O Si O Si Si Si Si O O O Si O O Si O O Si O Si O O Si O Si O Si O Si O O O O O Si O O Si O Si O O O O O O Si O O O O O O O Si O Si Si Si Si O Si O O O O O Si O O O O Hf O Hf Hf O O O O O O O O O Hf Hf O O O Hf O Hf O O O O Hf O Hf O O O Hf O Hf Hf O O O O Hf Hf Hf O Hf Hf O Hf O O O Hf Hf Hf O O O Hf O Hf O O O O O O O O Hf O O O O Nb O O O O O O O O O O O Nb O Nb Nb O O Nb O O Nb O O O Nb Nb", "tags": "1010011110010111110000110000100011111101010100100001000111101011010101002212212212222111212111222221221121112122122111121111221212211121211112221111111111111111111111111111", "positions_angstrom": [[2.526, 4.966, 10.425], [8.64, 5.703, 7.653], [2.065, 9.752, 9.3], [5.654, 4.928, 6.843], [6.681, 10.021, 8.953], [6.182, 1.048, 9.204], [1.463, 4.043, 13.473], [2.371, 6.135, 11.54], [1.383, 4.673, 9.318], [6.353, 4.644, 8.29], [8.553, 8.902, 7.535], [0.311, 3.847, 14.606], [1.719, 0.686, 8.634], [8.407, 0.697, 12.106], [9.578, 6.022, 11.466], [9.533, 10.195, 11.463], [4.854, 1.102, 10.111], [0.52, 0.307, 11.821], [2.967, 1.622, 6.065], [2.766, 3.223, 5.754], [8.082, 9.222, 9.032], [2.188, 3.916, 8.123], [8.039, 7.816, 9.875], [1.646, 1.497, 11.559], [8.873, 7.211, 5.506], [7.969, 4.474, 8.5], [9.904, 9.843, 5.494], [2.728, 4.519, 6.708], [7.075, 8.858, 16.828], [0.227, 0.651, 6.035], [0.451, 7.987, 6.875], [4.494, 1.259, 5.572], [8.659, 3.289, 11.95], [9.211, 10.107, 9.856], [8.059, 4.658, 10.039], [2.729, 8.3, 9.549], [1.585, 1.678, 9.931], [7.783, 6.317, 14.621], [8.563, 2.838, 6.112], [3.21, 1.306, 12.054], [8.208, 5.837, 6.082], [7.34, 1.888, 10.0], [2.876, 1.287, 7.659], [6.069, 2.091, 12.237], [8.455, 3.114, 7.726], [5.592, 3.574, 5.978], [1.397, 5.473, 12.681], [9.53, 8.482, 6.322], [0.432, 0.506, 7.651], [6.58, 5.996, 6.035], [1.726, 0.815, 5.373], [4.16, 8.477, 10.312], [4.114, 5.325, 6.969], [0.811, 6.047, 8.662], [7.326, 1.817, 5.697], [8.58, 7.326, 11.338], [1.254, 2.834, 12.406], [4.802, 1.117, 11.722], [6.605, 6.593, 13.522], [1.43, 6.865, 7.41], [7.613, 2.034, 11.611], [1.761, 5.754, 6.259], [9.321, 4.475, 10.996], [0.094, 4.003, 10.088], [8.563, 4.352, 5.426], [3.78, 6.544, 12.203], [5.712, 1.647, 7.81], [1.859, 7.466, 10.7], [5.797, 2.002, 6.24], [9.289, 8.653, 12.009], [2.737, 7.598, 8.04], [9.898, 2.016, 5.731], [8.043, 3.35, 22.712], [9.517, 10.349, 24.096], [2.991, 8.907, 13.324], [9.518, 3.349, 24.096], [1.679, 8.599, 22.993], [6.64, 8.582, 20.984], [0.313, 5.097, 24.464], [2.792, 6.849, 22.708], [4.147, 1.41, 20.306], [5.514, 6.851, 22.514], [8.372, 1.6, 24.525], [3.12, 5.099, 24.522], [8.041, 6.852, 22.712], [10.049, 8.592, 17.066], [5.331, 3.328, 20.378], [2.829, 8.536, 19.258], [0.312, 8.6, 24.467], [3.975, 6.87, 18.932], [5.512, 10.349, 22.515], [5.503, 10.2, 20.431], [2.505, 1.24, 17.413], [0.037, 6.86, 20.4], [0.266, 3.348, 22.508], [5.561, 1.598, 24.471], [2.795, 3.349, 22.708], [8.372, 8.601, 24.525], [4.266, 3.348, 24.098], [3.901, 3.368, 18.85], [6.93, 1.6, 23.0], [3.119, 1.6, 24.522], [4.148, 8.65, 20.762], [9.398, 6.719, 18.656], [6.931, 5.1, 22.998], [6.626, 1.263, 17.157], [5.425, 6.908, 20.422], [-0.023, 10.406, 20.397], [0.263, 10.348, 22.509], [6.692, 5.123, 20.832], [0.264, 6.85, 22.51], [8.373, 5.102, 24.524], [8.349, 8.528, 18.447], [6.928, 8.6, 23.002], [1.682, 5.097, 22.993], [-0.003, 5.271, 16.784], [2.824, 5.131, 19.172], [0.771, 10.478, 17.118], [5.274, 4.363, 16.286], [4.263, 10.348, 24.099], [1.416, 8.499, 20.848], [9.395, 5.054, 20.559], [1.442, 5.145, 20.798], [7.928, 5.176, 19.116], [1.68, 1.599, 22.992], [9.517, 6.85, 24.096], [6.922, 7.004, 19.03], [5.561, 5.098, 24.469], [1.412, 1.69, 20.795], [4.264, 6.848, 24.099], [5.516, 3.348, 22.514], [7.879, 1.635, 18.952], [4.507, 9.818, 18.555], [9.42, 8.682, 20.275], [3.119, 8.599, 24.52], [7.033, 10.168, 19.032], [0.312, 1.6, 24.464], [6.665, 1.571, 20.765], [1.439, 6.85, 18.858], [9.344, 1.664, 20.491], [0.006, 3.368, 20.347], [2.791, 10.349, 22.709], [8.041, 10.35, 22.712], [5.56, 8.599, 24.474], [1.424, 3.394, 18.89], [2.649, 1.849, 19.118], [7.241, 6.729, 12.048], [1.448, 10.083, 15.271], [5.194, 10.156, 12.262], [2.201, 8.649, 17.239], [9.503, 10.642, 18.443], [2.701, 5.259, 17.022], [0.03, 1.786, 16.493], [5.682, 5.32, 14.001], [2.879, 4.096, 14.286], [4.391, 9.809, 15.795], [7.646, 5.392, 17.086], [9.931, 3.488, 16.272], [1.317, 7.299, 15.298], [3.782, 5.242, 15.525], [4.427, 8.404, 12.264], [3.893, 7.063, 15.37], [1.553, 10.338, 19.115], [7.004, 4.78, 15.544], [9.234, 3.342, 18.389], [6.767, 3.403, 18.977], [2.821, 8.831, 15.254], [5.732, 7.949, 13.57], [8.234, 3.319, 15.441], [4.222, 5.073, 20.637], [5.789, 10.131, 17.113], [0.66, 7.025, 16.963]]}, "run_times": ["melt and quench of 2 cells with the learned potential PET-MAD, 64 runs (172 atoms): 2,460 to 5,323 s each on 4 vCPUs (AMD EPYC, Intel Xeon).", "r²SCAN relaxation, 128 runs (172 atoms): 103 to 619 s each on 16 vCPUs (AMD EPYC, Intel Xeon).", "HSE06 single point, 4 runs (172 atoms): 422 to 573 s each on 16 vCPUs (AMD EPYC)."]}